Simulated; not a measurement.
{"formula": "Rb2CaNiF6", "space_group": "Fm-3m", "property": "orbital make-up of the electronic states", "method": {"name": "r²SCAN+U (U = 2.4 eV on Ni), with Löwdin's projections of the states", "program": "our DFT code", "known_error": "In our tests on eleven compounds of Cr to Ni, VASP's U, which acts on other orbitals than our DFT code's, gave the d states 1 to 9 points more of the valence edge, in one made the lowest empty state another band's, and moved the d states' centre up by up to 0.4 eV and the anion's p down by up to 0.6 in the five where those were compared, while another choice of orbitals often changes a share by 10 to 60% of itself."}, "notes": ["Our DFT code projects the states on free atoms' orbitals, made orthogonal by Löwdin's method, and our own script averages over energy, so counts and shares are approximate.", "A shell's centre is the mean energy of the middle 80% of its filled states, over all its element's atoms, and its marks are the means around their 10% and 90% points. Its count includes its share of the bonds, so a formally empty shell has one too.", "What a shell has below the lowest energy that is counted, as in the 2s bands of N, O and F, is left out, so its count can be short.", "Energies are from the valence-band top, and states are counted down to −12 eV, or −17 for Rb 4p. A shell may have gaps between its marks, so its centre is a mean and needn't be a level. Weight in a distant band can pull a mark far out, and the centre too.", "The U lowers the filled states of the shell that it acts on and raises the empty ones, so these figures depend on its size.", "The shares of the highest filled and the lowest empty state are means over any states that are degenerate with them. Those within 0.3 eV can differ, since a flatter band nearby can outweigh that state.", "The rest of the states lies in shells that aren't named, such as most elements' outer s, or in no orbital, as between the atoms. Most metals' empty p shells aren't projected on, so their neighbours' counts and shares take in part of that weight.", "The empty d shell of Ca is projected on for the shares, and not for the counts.", "The d shell of Ca is wide enough to take in part of the neighbours' states, so its weight in the filled states can be too high.", "These states are calculated without spin–orbit coupling, which would split Rb 4p.", "The remaining notes are on the crystal's structure and ground state.", "In our tests on five chlorides and bromides, the gap in r²SCAN with a U was up to 1.5 eV too narrow. We have tested no fluoride, whose gap may be several eV too narrow.", "r²SCAN+U can choose the wrong magnetic order, or give one to a crystal that really has none."], "caution": "The crystal's structure or ground state is in some doubt; see the notes after the results.", "structure": {"cell": {"a": 8.501}, "sites": [["Rb", "8c", 0.25, 0.25, 0.25], ["Ca", "4a", 0, 0, 0], ["Ni", "4b", 0.5, 0.5, 0.5], ["F", "24e", 0.2624, 0, 0]], "relaxed_in": "r²SCAN+U (U = 2.4 eV on Ni)", "starting_structure": "a calculated one from the Alexandria database"}, "values": {"filled_shells": {"Rb 4p": {"electrons_per_atom": 6.0, "centre_eV": -8.02, "lower_mark_eV": -8.2, "upper_mark_eV": -7.9}, "Ni 3d": {"electrons_per_atom": 8.1, "centre_eV": -1.34, "lower_mark_eV": -4.1, "upper_mark_eV": 0.0}, "F 2p": {"electrons_per_atom": 5.8, "centre_eV": -2.31, "lower_mark_eV": -3.6, "upper_mark_eV": -1.2}}, "shares_within_0.3_eV_of_the_valence_band_top_percent": {"Ni 3d": 71, "F 2p": 27, "Ca 3d": 1, "the rest": 1}, "shares_within_0.3_eV_of_the_conduction_band_bottom_percent": {"Ni 3d": 89, "F 2p": 8, "Ca 3d": 1, "the rest": 2}, "shares_of_the_highest_filled_state_percent": {"Ni 3d": 77, "F 2p": 23}, "shares_of_the_lowest_empty_state_percent": {"Ni 3d": 89, "F 2p": 8, "the rest": 3}}, "ground_state": {"method": "r²SCAN+U", "program": "our DFT code", "energy_above_hull_meV_per_atom": 0, "magnetic_order": "antiferromagnetic", "kind_of_order_is_decided_in_this_method": false}, "notes_on_the_results": {"notes": ["The highest energy at which Rb 4p holds most of the states is −7.84 eV, and the next band begins 3.25 eV above that.", "The remaining notes are on the crystal's structure and ground state.", "The magnetic order is undecided, since the lowest states are too close to rank with confidence.", "The gap depends on the order: in r²SCAN+U and on the same k-points, another state, with a net moment of 2.0 μB per formula unit, has a gap that is 0.10 eV narrower."]}, "run_times": {"this_property": ["Our DFT code, r²SCAN+U single point with density of states, 2 runs (20 atoms, 5×5×5 k-mesh, 11×11×11 k-mesh for the density of states, spin-polarised): 47 to 74 s each on 16 vCPUs.", "Of these, the runs added for the analysis of the shells (methods run: r²SCAN+U) used 13 vCPU-minutes.", "Of these, the runs added for the analysis of the band edges (methods run: r²SCAN+U) used 20 vCPU-minutes.", "A calculation may also rest on runs that weren't added for it."]}}